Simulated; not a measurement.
{"material": "amorphous C₉₅H₅ at 3.186 g/cm³", "family": "covalent amorphous films", "design": {"base": "C", "second": "H", "second_percent": 5, "third": null, "third_percent": 0, "fourth": null, "fourth_percent": 0, "packing": 94}, "nominal_atomic_percent": {"C": 95.0, "H": 5.0}, "method": "One cell of this glass, which learned potentials quenched from the melt and DFT then relaxed. One cell's values scatter about the glass's. Springs hindered gas molecules from forming while it was hot, and where there is Si they also hinder any O from bonding to C or H. The density is an input. So fast a quench leaves far more dangling bonds than a real film has, and the composition may really crystallise or unmix. VASP then calculated the cells in r²SCAN+rVV10 at one k-point, without spin. A cell counts as relaxed if no force is over 0.15 eV/Å. A learned potential proposes how the ions follow a strain or a field, and directions in which it slides are pinned. That can leave one cell's modulus a fifth too high. The moduli are Voigt's averages, an upper bound. Neighbours are counted within 0.4 Å of the sum of their covalent radii but not across four-membered rings, and their means are over the atoms other than hydrogen. The mean bond length averages each kind of bond's median, and leaves out bonds to hydrogen. The formation energy is from the elements' crystals and molecules, whose runs had their own cutoff and k-meshes, with no correction. The electrons' responses are plain r²SCAN's. The spectrum is of independent electrons on a finer mesh, with the empty bands raised by HSE06's shift. The index is at 633 nm, from ε∞ in a finite field, with that spectrum's dispersion. A defect's absorption can pull a cell's index below √ε∞.", "check_against_measurements": {"summary": "Against measurements on deposited films, at their measured densities, this method's mean error, and its root-mean-square error in a change, were: Young's modulus 15% high and 31% (9 cases, and 4 with no value); index 31% high and 76% (10 cases, and 7 with no value); dielectric constant κ 4% low and 23% (13 cases, and 1 with no value). Over amorphous materials of all sorts, they were 1% high and 2% for 50 bond lengths, and 1% high and 13% for 53 coordination numbers. The index did no better than predicting no change. No formation energy or thermal conductivity was compared.", "properties": {"Young's modulus": {"bar": "missed, with an error in a change of 31%, against a bar of 22% and 143% for predicting no change", "least_change_taken_as_resolved": "37%"}, "dielectric constant κ": {"bar": "missed, with an error in a change of 23%, against a bar of 15% and 40% for predicting no change", "least_change_taken_as_resolved": "27%"}, "mean bond length": {"bar": "missed, with an error in a change of 2.7% among films, against a bar of 2% and 22% for predicting no change", "least_change_taken_as_resolved": "4%"}, "mean coordination number": {"bar": "missed, with an error in a change of 13% (15% among films), against a bar of 10% and 69% for predicting no change", "least_change_taken_as_resolved": "17%"}}, "failed": {"refractive index": "an error in a change of 76%, against a bar of 3.5% and 18% for predicting no change"}}, "atoms_in_the_cell": {"C": 99, "H": 6}, "density_g_per_cm3": 3.186, "youngs_modulus_gpa": 780.693, "mean_coordination": 3.778, "mean_bond_length_angstrom": 1.524, "formation_energy_ev_per_atom": 0.527, "pressure_gpa": 12.453, "bulk_modulus_gpa": 365.805, "shear_modulus_gpa": 341.121, "failures": [], "structure_from_the_learned_potential": {"cubic_cell_side_angstrom": 8.54, "positions_angstrom": {"C": [[5.122, 6.385, 6.652], [1.993, 7.84, 4.692], [7.64, 0.694, 1.688], [0.909, 4.029, 7.268], [6.997, 3.063, 8.174], [5.552, 1.121, 3.104], [0.181, 6.221, 6.421], [2.329, 8.34, 1.748], [3.049, 2.9, 8.236], [4.917, 7.802, 6.357], [7.901, 1.824, 3.767], [4.737, 0.197, 2.326], [5.625, 2.748, 1.353], [4.147, 6.53, 1.835], [4.037, 0.048, 6.943], [7.712, 3.71, 5.456], [6.639, 5.691, 3.329], [1.511, 4.649, 0.978], [2.878, 5.63, 6.979], [7.185, 8.01, 3.542], [5.09, 4.14, 0.892], [2.416, 5.88, 0.52], [6.955, 2.802, 4.486], [1.948, 2.778, 4.605], [6.886, 8.285, 0.822], [6.963, 4.524, 7.754], [7.104, 2.967, 1.106], [7.512, 6.551, 5.485], [2.777, 3.52, 5.779], [5.252, 0.923, 4.516], [0.053, 1.077, 4.917], [6.907, 7.909, 5.04], [4.895, 7.336, 2.803], [6.024, 5.297, 0.21], [7.026, 0.834, 2.999], [2.281, 6.813, 7.674], [0.995, 1.98, 5.614], [6.361, 6.978, 2.755], [3.814, 2.951, 3.083], [3.055, 1.994, 3.825], [1.136, 5.431, 5.406], [5.31, 0.103, 0.885], [8.413, 5.077, 7.717], [4.941, 6.141, 8.133], [1.769, 6.029, 2.952], [2.105, 6.331, 4.451], [4.35, 7.322, 4.195], [3.57, 6.202, 4.71], [0.148, 4.56, 4.55], [3.979, 1.444, 6.318], [4.502, 7.346, 0.404], [7.216, 1.039, 7.256], [4.103, 4.201, 5.729], [1.788, 1.443, 6.739], [2.91, 2.359, 6.811], [2.621, 0.456, 0.359], [3.389, 4.165, 2.674], [8.284, 2.025, 1.412], [3.829, 1.157, 4.815], [3.613, 5.302, 8.211], [6.923, 6.791, 1.328], [3.509, 1.725, 0.495], [0.05, 7.764, 3.381], [5.421, 8.048, 5.044], [3.32, 7.95, 8.097], [6.276, 5.798, 5.857], [3.255, 8.406, 4.225], [5.981, 1.942, 7.704], [6.21, 1.719, 5.29], [2.626, 6.736, 1.82], [4.54, 4.963, 2.147], [1.345, 0.876, 8.11], [0.136, 2.988, 6.423], [3.196, 0.466, 2.815], [0.771, 8.427, 4.34], [1.553, 3.4, 8.539], [5.08, 1.569, 0.375], [5.237, 3.649, 6.188], [7.48, 8.336, 7.986], [1.047, 3.625, 3.558], [8.247, 6.21, 1.507], [0.374, 2.373, 2.812], [0.952, 7.218, 7.205], [7.298, 0.732, 5.732], [7.923, 5.691, 3.985], [0.32, 6.43, 2.87], [1.92, 4.631, 6.384], [5.333, 2.216, 6.411], [4.028, 3.983, 8.446], [0.613, 2.117, 0.147], [8.092, 2.266, 7.583], [1.923, 4.543, 2.58], [5.985, 3.452, 3.577], [0.26, 5.368, 0.632], [0.413, 8.244, 7.876], [5.216, 2.522, 2.774], [5.744, 4.727, 3.111], [3.947, 5.669, 5.966], [6.526, 4.428, 6.299]], "H": [[3.344, 2.057, 1.507], [1.197, 1.672, 2.798], [7.369, 3.928, 1.538], [1.27, 8.459, 1.94], [7.052, 7.508, 7.436], [5.782, 5.712, 4.898]]}}, "structure_relaxed_by_dft": {"cubic_cell_side_angstrom": 8.54, "positions_angstrom": {"C": [[5.115, 6.385, 6.64], [1.979, 7.861, 4.643], [7.68, 0.646, 1.725], [0.918, 4.018, 7.265], [7.003, 3.054, 8.177], [5.547, 1.136, 3.104], [0.186, 6.224, 6.426], [2.328, 8.332, 1.74], [3.047, 2.898, 8.246], [4.91, 7.803, 6.353], [7.901, 1.831, 3.773], [4.735, 0.206, 2.326], [5.632, 2.753, 1.365], [4.133, 6.534, 1.84], [4.036, 0.05, 6.946], [7.724, 3.712, 5.46], [6.63, 5.694, 3.334], [1.525, 4.651, 0.977], [2.882, 5.636, 6.969], [7.16, 8.018, 3.545], [5.097, 4.145, 0.894], [2.414, 5.884, 0.513], [6.969, 2.803, 4.499], [1.953, 2.785, 4.608], [6.872, 8.273, 0.826], [6.975, 4.518, 7.762], [7.112, 2.949, 1.117], [7.515, 6.552, 5.469], [2.779, 3.515, 5.78], [5.253, 0.927, 4.516], [0.05, 1.085, 4.914], [6.905, 7.905, 5.044], [4.89, 7.348, 2.804], [6.027, 5.31, 0.216], [7.009, 0.84, 3.016], [2.281, 6.817, 7.682], [0.995, 1.982, 5.618], [6.344, 6.982, 2.756], [3.794, 2.96, 3.067], [3.046, 2.004, 3.824], [1.138, 5.436, 5.404], [5.318, 0.113, 0.887], [8.425, 5.067, 7.723], [4.939, 6.146, 8.124], [1.75, 6.04, 2.945], [2.106, 6.328, 4.43], [4.343, 7.32, 4.188], [3.578, 6.147, 4.64], [0.149, 4.567, 4.551], [3.996, 1.457, 6.322], [4.5, 7.35, 0.4], [7.212, 1.034, 7.257], [4.117, 4.205, 5.757], [1.809, 1.399, 6.719], [2.926, 2.36, 6.804], [2.621, 0.45, 0.36], [3.375, 4.19, 2.701], [8.296, 2.01, 1.42], [3.828, 1.162, 4.816], [3.615, 5.311, 8.211], [6.906, 6.764, 1.316], [3.51, 1.714, 0.497], [0.03, 7.805, 3.318], [5.414, 8.047, 5.044], [3.315, 7.942, 8.093], [6.279, 5.796, 5.857], [3.26, 8.418, 4.232], [5.983, 1.952, 7.705], [6.226, 1.718, 5.288], [2.62, 6.742, 1.82], [4.522, 4.987, 2.167], [1.355, 0.866, 8.118], [0.142, 2.983, 6.427], [3.193, 0.459, 2.802], [0.765, 8.437, 4.31], [1.564, 3.394, 8.536], [5.082, 1.573, 0.38], [5.257, 3.643, 6.149], [7.471, 8.332, 7.983], [1.046, 3.633, 3.558], [8.238, 6.191, 1.502], [0.381, 2.376, 2.819], [0.952, 7.228, 7.209], [7.305, 0.721, 5.729], [7.922, 5.712, 4.0], [0.299, 6.434, 2.866], [1.927, 4.635, 6.379], [5.339, 2.215, 6.403], [4.015, 3.987, 8.478], [0.622, 2.109, 0.143], [8.099, 2.256, 7.587], [1.913, 4.554, 2.58], [5.965, 3.459, 3.611], [0.265, 5.358, 0.625], [0.404, 8.232, 7.903], [5.2, 2.537, 2.785], [5.723, 4.738, 3.129], [3.946, 5.665, 5.95], [6.54, 4.43, 6.305]], "H": [[3.356, 2.031, 1.516], [1.205, 1.667, 2.837], [7.389, 3.914, 1.535], [1.272, 8.454, 1.927], [7.042, 7.498, 7.436], [5.791, 5.699, 4.902]]}}, "run_times": ["melt and quenches on learned NEPs in LAMMPS, and an anneal on PET-MAD-S 1.6, 6 runs (101 to 106 atoms): 3,753 to 7,842 s each on 4 vCPUs (AMD EPYC, Intel Xeon).", "r²SCAN+rVV10 relaxation in VASP, 6 runs (101 to 106 atoms): 206 to 753 s each on 16 vCPUs (AMD EPYC, Intel Xeon).", "a step, with no result, 4 runs: 42 to 2,665 s each on 16 vCPUs (AMD EPYC, Intel Xeon).", "r²SCAN+rVV10 elastic constants in VASP, 6 runs (101 to 106 atoms): 373 to 940 s each on 16 vCPUs (AMD EPYC, Intel Xeon).", "HSE06 levels in VASP, 4 runs (101 to 106 atoms): 57 to 653 s each on 16 vCPUs (AMD EPYC).", "r²SCAN optical spectrum in VASP, 4 runs (101 to 106 atoms): 250 to 441 s each on 16 vCPUs (AMD EPYC)."]}